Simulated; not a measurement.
{"formula": "KAuI3", "space_group": "P2_1/c", "property": "relaxed structure and formation energy", "method": {"name": "r²SCAN+rVV10", "program": "our DFT code"}, "notes": ["The values with spin–orbit coupling rest on a further run, with no atom moved. All the others leave it out. In our tests on six compounds, our DFT code and VASP differed by 0.01 eV per atom on average in the coupling's effect on the formation energy.", "The hull is built from a list of measured and predicted phases of these elements, in the same method. Most of those were relaxed by a learned potential and then loosely by DFT, which in a few left the potential's cell as it was.", "In our tests the cohesive energies of 22 transition metals missed by 0.4 eV per atom on average, and a compound carries its elements' errors in proportion.", "A label such as Au1 counts that element's sites, in the structure's order.", "The formation energy is relative to bcc K, fcc Au and solid I₂.", "With spin–orbit coupling a gap in r²SCAN+rVV10 is usually too narrow, so it needn't be nearer the real one than the gap without."], "caution": "Some of these results are doubtful; see the notes after them.", "values": {"formation_energy_eV_per_atom": -0.729, "energy_above_hull_meV_per_atom": 0, "cohesive_energy_eV_per_atom": 2.55, "band_gap_eV": 0.54, "gap_is_direct": false, "least_direct_gap_eV": 0.56, "density_g_per_cm3": 5.43, "volume_Å3_per_atom": 37.74, "magnetic_order": "none", "formation_energy_with_spin_orbit_eV_per_atom": -0.712, "band_gap_with_spin_orbit_eV": 0.4, "least_direct_gap_with_spin_orbit_eV": 0.4, "dimensions_of_bonding": 3, "is_polar": false, "nearest_neighbours_Å": {"Au–I": 2.61, "K–I": 3.59}, "neighbours": {"K": "9 I at 3.59 to 3.86 Å", "Au1": "6 I (2 at 2.61, 2 at 3.08 and 2 at 3.44 Å, the nearest two 180° apart)", "Au2": "6 I (2 at 2.67, 2 at 2.71 and 2 at 3.52 Å) [AuI₄ square]", "I1": "2 Au at 2.67 and 3.44 Å and 3 K (1 at 3.59, 1 at 3.69 and 1 at 3.71 Å)", "I2": "2 Au at 2.61 and 3.52 Å and 3 K (1 at 3.63, 1 at 3.67 and 1 at 3.84 Å)", "I3": "2 Au at 2.71 and 3.08 Å (158° apart) and 3 K (1 at 3.64, 1 at 3.73 and 1 at 3.86 Å)"}, "lowest_mixture_of_other_formulas": [{"formula": "KAuI4", "space_group": "P2_1/c", "share_of_atoms": 0.8, "formation_energy_eV_per_atom": -0.615, "structure_is_from": "the Materials Project"}, {"formula": "KI", "space_group": "Fm-3m", "share_of_atoms": 0.133, "formation_energy_eV_per_atom": -1.693, "structure_is_from": "the Materials Project"}, {"formula": "Au", "share_of_atoms": 0.067}], "energy_above_that_mixture_meV_per_atom": -11}, "measured": ["Measured at an unlisted temperature: a = 7.283 Å, b = 9.259 Å, c = 13.359 Å and β = 119.99° (Zeitschrift für Naturforschung B 34, 1047, 1979; COD 7209388). The relaxed volume is 3.2% smaller. In the measured cell, the relaxed fractional coordinates put every atom within 0.11 Å of its measured place.", "Measured: volume 39.01 Å³/atom (diffraction)."], "structure": {"cell": {"a": 7.21, "b": 9.223, "c": 13.243, "beta": 121}, "sites": [["K", "4e", 0.1865, 0.1176, 0.7482], ["Au", "2a", 0, 0, 0], ["Au", "2d", 0.5, 0, 0.5], ["I", "4e", 0.1655, 0.1628, 0.4658], ["I", "4e", 0.2641, 0.6555, 0.4644], ["I", "4e", 0.3422, 0.5067, 0.7652]], "relaxed_in": "r²SCAN+rVV10", "before_relaxation": {"source": "a measured one from the Crystallography Open Database", "space_group": "P2_1/c", "cell": {"a": 7.283, "b": 9.259, "c": 13.359, "beta": 119.99}, "sites": [["K", "4e", 0.186, 0.114, 0.748], ["Au", "2a", 0, 0, 0], ["Au", "2d", 0.5, 0, 0.5], ["I", "4e", 0.1744, 0.1595, 0.4677], ["I", "4e", 0.256, 0.6526, 0.4648], ["I", "4e", 0.3513, 0.5071, 0.7742]]}}, "notes_on_the_results": {"notes": ["DFT reaches this structure both by itself and after a learned potential has taken the relaxation's first steps. No distortion of lower symmetry was looked for, except any that an order of spins or orbitals brings, so the crystal may be unstable against one.", "With a gap as narrow as this crystal's, r²SCAN+rVV10 can put the wrong valley lowest, as it does in Ge.", "Through its 6 I, each Au shares corners with 6 Au (Au–I–Au 145 to 158°). That count leaves out K.", "Another structure of this formula, one built by analogy with a form of RbAuI₃, in space group C2/m, lies 11 meV per atom above the crystal.", "The relaxed crystal is itself among the listed phases, one from the Materials Project, and the Materials Project or the COD lists a sample in its space group.", "No moments survive from a start with parallel spins.", "The band gap is indirect, from a point near k = (0.32, 0.24, 0.18) to the zone-boundary point k = (0.5, 0, 0). At their nearest, the two edges' k-points lie 0.23 Å⁻¹ apart. The least direct gap lies at a point near k = (0.38, 0.2, 0.12). Here k is in the reciprocal axes of the conventional cell.", "Spin–orbit coupling changes the gap by at most a third, and on average narrows the direct gaps by under a third of the least one, so the bands are taken not to be inverted by it. Its band edges weren't searched for again with spin–orbit coupling, so its gap with that may be too wide.", "In our tests on compounds of Rh, Ir, Pd, Pt or Au with oxygen or a halogen, so narrow a gap in r²SCAN+rVV10 was typically 45 to 65% narrower than HSE06's, which may itself be too wide."], "on_the_method": {"known_error": "On compounds with a large volume per atom in our tests, it missed measured formation enthalpies by 0.06 eV per atom and volumes by 1.7% on average. Its competing phases and elements may have used any of our builds. Put on one zero, their energies agreed within 0.13 meV per atom in nine of ten, but about one magnetic run in fifty ended in another state."}}, "run_times": {"relaxation_and_ground_state": ["Our DFT code, r²SCAN+rVV10 single point, 6 runs (20 atoms): from 10 s (12 k-points, spin-polarised) to 24 s (64 k-points) on 16 vCPUs (AMD EPYC), summing to 99 s.", "Our DFT code, r²SCAN+rVV10 relaxation, 4 runs (20 atoms): from 21 s (18 k-points, 7 steps) to 31 s (48 k-points, 4 steps) on 16 vCPUs (AMD EPYC), summing to 98 s.", "Our DFT code, r²SCAN+rVV10 single point with band energies, 6 runs (20 atoms, 36 k-points): from 29 s (bands at 51 k-points) to 45 s (bands at 58 k-points) on 16 vCPUs (AMD EPYC), summing to 3.7 min.", "Our DFT code, r²SCAN+rVV10+SOC single point with band energies (20 atoms, 24 k-points, bands at 13 k-points): 44 s on 16 vCPUs (AMD EPYC).", "Together these used 2.1 vCPU-hours."]}}